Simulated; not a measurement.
{"formula": "Sr2GdTaO6", "space_group": "C2/m", "property": "effective masses", "method": {"name": "r²SCAN without spin–orbit coupling or phonons, as the bare bands' conductivity masses, averaged over each edge's carriers at 300 K", "program": "The DFT code and BoltzTraP2 26.3.1", "known_error": "We have no test on magnets, whose masses depend strongly on the functional."}, "notes": ["A carrier's mass is the harmonic mean over directions.", "The distance to the next band is the least at one k-point, among the states within 0.1 eV of the edge.", "A density-of-states mass is that of one band with both spins which would hold as many carriers.", "Spin–orbit coupling on its heavy atoms can change the masses markedly.", "The moments are held in their order, which a real crystal may have lost at 300 K. Another order, even of nearly the same energy, can halve or double a heavy mass.", "Coordinates of k are in the reciprocal axes of the conventional cell.", "The remaining notes are on the crystal's structure and ground state.", "In a wide-gap oxide of Ti, V, Nb, Ta, Mo or W, the gap in r²SCAN is typically 0 to 15% below the measured edge of absorption, by our tests.", "r²SCAN can choose the wrong magnetic order, or give one to a crystal that really has none."], "caution": "Some of these results are doubtful; see the notes after them.", "structure": {"cell": {"a": 10.093, "b": 5.884, "c": 5.915, "beta": 124.88}, "sites": [["Sr", "4i", 0.2475, 0, 0.7325], ["Gd", "2a", 0, 0, 0], ["Ta", "2d", 0, 0.5, 0.5], ["O", "4i", 0.2693, 0, 0.1754], ["O", "8j", 0.0529, 0.2631, 0.3221]], "relaxed_in": "r²SCAN", "starting_structure": "a calculated one from the Open Quantum Materials Database"}, "values": {"electron_mass_mₑ": 0.73, "electron_masses_by_direction_mₑ": {"along b": 0.46, "at 3° from c": 0.58, "at 3° from the normal to the bc plane": 4.2}, "electron_density_of_states_mass_mₑ": 0.61, "effective_density_of_conduction_states_at_300_K_per_cm3": 1.2e+19, "conduction_bottom_at": "Γ", "distance_to_the_next_conduction_band_of_its_spin_eV": 0.25, "distance_to_the_conduction_bottom_of_the_other_spin_eV": 0.22, "hole_mass_mₑ": 1.9, "hole_masses_by_direction_mₑ": {"along b": 1.6, "at 10° from [10−1]": 1.7, "at 25° from [101]": 2.8}, "hole_density_of_states_mass_mₑ": 2.0, "effective_density_of_valence_states_at_300_K_per_cm3": 7.1e+19, "valence_top_at": "Γ", "distance_to_the_next_valence_band_of_its_spin_eV": 0.0, "distance_to_the_valence_top_of_the_other_spin_eV": 0.26}, "ground_state": {"method": "r²SCAN", "program": "dft", "energy_above_hull_meV_per_atom": 10, "magnetic_order": "ferromagnetic", "kind_of_order_is_decided_in_this_method": false}, "notes_on_the_results": {"notes": ["HSE06 puts the valence top at zone-boundary point k = (0, 0, 0.5), so the holes' masses may differ from these.", "The remaining notes are on the crystal's structure and ground state.", "The crystal lies 10 meV per atom above another structure of this formula, one from the Materials Project in space group P2_1/c.", "The magnetic order is undecided, since the lowest states are too close to rank with confidence.", "The gap depends on the order: in r²SCAN and on the same k-points, another state, with opposed spins and no net moment, has a gap that is 0.18 eV wider."]}, "run_times": {"this_property": ["r²SCAN single point with band energies, 5 runs (10 atoms, 384 k-points, spin-polarised): from 25 s (bands at 100 k-points) to 49 s (bands at 320 k-points) on 16 vCPUs (Intel Xeon), summing to 2.8 min.", "BoltzTraP2, band interpolation and Boltzmann transport (10 atoms, 12 bands, 626 irreducible k-points): 14 s on 4 vCPUs (AMD EPYC).", "Together these used 46 vCPU-minutes."]}}